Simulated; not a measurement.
{"formula": "Mg3BiN", "space_group": "C2/m", "property": "optical response and colour of a metal", "method": {"name": "r²SCAN", "program": "dft", "known_error": "In our tests on 21 metals, its reflectance near 633 nm missed the measured one by 4 percentage points in the median, but by 19 to 28 in copper, TiN and AuAl₂, and in an earlier test by 38 in VN."}, "notes": ["The spectrum is that of independent particles, without local fields or spin–orbit coupling. The free electrons' damping isn't calculated, but taken as 0.1 eV. The transitions between bands are smeared by 0.1 eV, and their lifetimes, which would smooth peaks and dips, are left out.", "The lowest plasmon is taken as the first energy at which ε₁ rises through zero with an ε₂ under 2, or under 5 if that zero is sharp. The strongest peak of energy loss can lie far higher. Over 8 eV ε₁ often grazes zero, so the plasmon can be many eV wide, and another zero could have counted. Its energy hasn't been tested against measurement."], "structure": {"cell": {"a": 21.353, "b": 3.319, "c": 5.504, "beta": 95.66}, "sites": [["Mg", "4i", 0.0476, 0, 0.3494], ["Mg", "4i", 0.1922, 0, 0.7421], ["Mg", "4i", 0.4519, 0, 0.1454], ["Bi", "4i", 0.3318, 0, 0.7682], ["N", "2a", 0, 0, 0], ["N", "2d", 0, 0.5, 0.5]], "relaxed_in": "r²SCAN", "starting_structure": "a calculated one from the Alexandria database"}, "values": {"unscreened_plasma_energy_of_free_electrons_eV": 4.94, "least_unscreened_plasma_energy_over_polarisations_eV": 1.91, "polarisation_of_plasmon_and_onset": "in the direction in which the crystal conducts best", "lowest_plasmon_eV": 11.84, "interband_onset_eV": null, "reflectance_percent": {"450 nm": 49, "550 nm": 52, "633 nm": 53, "650 nm": 54}, "permittivity_at_633_nm": {"ε1": -1.9, "ε2": 11}, "interband_ε2": {"0.5 eV": 7.9, "0.75 eV": 16, "1 eV": 19, "1.25 eV": 15, "1.5 eV": 13, "2 eV": 10, "3 eV": 9.1, "5 eV": 6.5}, "plasmonic_quality_−ε1/ε2_at_633_nm": 0.17, "colour_CIELAB": {"L*": 77, "a*": 0, "b*": 3, "C*": 3}, "sunlight_absorbed_by_an_opaque_piece_percent": 45, "daylight_through_a_10_nm_film_percent": 34, "width_of_hyperbolic_range_eV": 0.63, "absorption_of_a_small_sphere_in_water_um2_per_um3": {"400 to 700 nm": 22, "700 to 1350 nm": 4.8}, "mean_interband_ε2_from_800_to_2500_nm": 15}, "ground_state": {"method": "r²SCAN", "program": "dft", "energy_above_hull_meV_per_atom": 129, "magnetic_order": "none"}, "notes_on_the_results": {"notes": ["A reflectance is a flat surface's at normal incidence, and the colour is that of its mirror reflection in daylight. They and ε are means over polarisations. The film is free-standing, and the sunlight is AM1.5G. The sphere is far smaller than the wavelength, and a value for a range is a mean over photon energy.", "The crystal is so anisotropic that the film is calculated from the whole tensor of ε, and not from its mean. The film's value is the daylight that passes through flat grains which are much wider than the wavelength, averaged over all their orientations, for unpolarised light that falls face on. A single crystal 10 nm thick would pass 29 to 39%, depending on its orientation. A film whose grains are far smaller than its thickness would pass 35%, by Bruggeman's effective medium. We haven't tested either model of the grains against a measured film, and grains of a size between them can give a value outside both.", "The free electrons' plasma energy is 4.94 eV (6.1 along b, 5.7 along c and 1.9 perpendicular to the bc plane). The plasmon is given for light polarised in the direction in which the crystal conducts best. With the transitions between bands, the lowest plasmon lies at 11.84 eV, where that polarisation's ε₁ rises through zero and ε₂, with the free electrons' part, is 0.92.", "Up to 8 eV, the mean ε₂ of the transitions between bands has a local peak of 20 at 0.9 eV. For light polarised in the direction in which the crystal conducts best, the ε₂ of the transitions between bands is already over 1 at 0.3 eV, the lowest energy that is looked at, so no onset is given. A clear window, in which it stays under 1 just above the plasmon, is looked for only where the plasmon lies under 5 eV.", "At 633 nm, by axis, ε is −10 + 15i along c, −6.9 + 11i along b and 11 + 7.2i perpendicular to the bc plane. Depending on the polarisation, the reflectance runs from 35 to 65%, a contrast of 31 points by the unrounded values.", "The absorption of a small sphere of it in water has no strong, clear peak between 0.5 and 5 eV, but rises to 87 μm² per μm³ by 5 eV. The sphere's plasmon needs ε₁ near −3.5 and a small ε₂.", "From 1.07 eV to 1.70 eV the crystal is hyperbolic: ε₁ is negative for one polarisation and positive for another, and in both larger in size than ε₂. The loss matters least at 1.36 eV, where ε is −24 + 14i along b and 11 + 4.5i perpendicular to the bc plane. Its lower end is set by the negative ε₁, and just beyond it ε is −38 + 38i along b. Its upper end is set by the negative ε₁, and just beyond it ε is −9.4 + 9.4i along b.", "The remaining notes are on the crystal's structure and ground state.", "The crystal lies 129 meV per atom above another structure of this formula, one built by analogy with a form of Mg₃SbN, in space group Pm-3m."]}, "run_times": {"this_property": ["r²SCAN single point with independent-particle optics (10 atoms, 320 k-points, 80-point k-mesh for the optics, 109 bands, k·p interpolation between the k-points): 35 s on 16 vCPUs (Intel Xeon)."]}}